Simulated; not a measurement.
{"formula": "In2Sn3Br8", "space_group": "C2/m", "property": "spin–orbit splittings at the band edges", "method": {"name": "r²SCAN with spin–orbit coupling", "program": "dft", "known_error": "In our tests on 11 semiconductors with no atom heavier than tellurium, r²SCAN's split-off energies were typically 5% under the measured ones (in Carrier and Wei, arXiv:cond-mat/0403409), while its gaps are usually too narrow, and its spin splittings have had only one test against measurement (Sakano et al., arXiv:1205.3005)."}, "notes": ["The bands, and so the gap, were made self-consistent with spin–orbit coupling, with no atom moved.", "The crystal has an inversion, which with time reversal keeps every level twofold, so no band's spins are split.", "Coordinates of k are in the reciprocal axes of the conventional cell.", "The remaining notes are on the crystal's structure and ground state.", "The gap of a halide in r²SCAN+rVV10 is typically 25 to 35% too narrow, by our tests."], "caution": "The crystal's structure or ground state is in some doubt; see the notes after the results.", "structure": {"cell": {"a": 14.432, "b": 7.937, "c": 8.073, "beta": 89.76}, "sites": [["In", "4i", 0.2804, 0, 0.9772], ["Sn", "2a", 0, 0, 0], ["Sn", "4h", 0, 0.2368, 0.5], ["Br", "4i", 0.1395, 0, 0.2725], ["Br", "4i", 0.3849, 0, 0.6076], ["Br", "8j", 0.1091, 0.2517, 0.8068]], "relaxed_in": "r²SCAN+rVV10", "starting_structure": "a calculated one from the Alexandria database"}, "values": {"r²SCAN_gap_without_the_coupling_eV": 1.85, "r²SCAN_gap_with_the_coupling_eV": 1.8, "valence_top_at": "near k = (0, 0.17, 0)", "conduction_bottom_at": "near k = (0, 0.13, 0)", "valence_spin_splitting_meV": 0, "valence_spin_splitting_coefficient_α_eV_Å": 0, "conduction_spin_splitting_meV": 0, "conduction_spin_splitting_coefficient_α_eV_Å": 0}, "ground_state": {"method": "r²SCAN+rVV10", "program": "dft", "energy_above_hull_meV_per_atom": 72, "magnetic_order": "none"}, "notes_on_the_results": {"notes": ["Without the coupling, neither edge is a threefold level that lies clear of the other bands, so no split-off energy is given.", "The remaining notes are on the crystal's structure and ground state.", "The crystal's relaxation moved far from the starting structure."]}, "run_times": {"this_property": ["r²SCAN single point, 2 runs (13 atoms): 13 s (3×3×3 k-mesh) and 46 s (90 k-points) on 4 vCPUs (Intel Xeon).", "r²SCAN single point with band energies, 3 runs (13 atoms, 3×3×3 k-mesh): from 10 s (bands at 38 k-points) to 16 s (bands at 64 k-points) on 16 vCPUs (Intel Xeon), summing to 38 s.", "r²SCAN single point with band energies, 2 runs (13 atoms, 3×3×3 k-mesh): 16 s (bands at 8 k-points) and 30 s (bands at 16 k-points) on 4 vCPUs (Intel Xeon).", "r²SCAN+SOC single point with band energies (13 atoms, 3×3×3 k-mesh, with a search for the band edges over many further k-points): 7 s on 16 vCPUs (AMD EPYC).", "Together these used 19 vCPU-minutes."]}}